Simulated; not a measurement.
{"formula": "Ti3VIr2", "space_group": "Pmmm", "property": "Bader charges", "method": {"name": "r²SCAN, with Bader's analysis of the density", "program": "our DFT code", "known_error": "In our tests on over 100 crystals, our DFT code's and VASP's mean charges of an element differed by 0.01 e in the median, and by about 0.3 e at most, in perchlorates, where our DFT code's match a calculation with all the electrons."}, "notes": ["Sites are numbered by element in the order of the structure's list, and are given only where an element's atoms differ by 0.05 e or more.", "A Bader charge is not an oxidation state: in a salt it's usually smaller, and in an alloy it also counts how the atoms share the space.", "Our own script averages the atoms' charges, and gives any maximum of the density on a bond between two like atoms of a non-metal or metalloid to those atoms.", "Electrons between the atoms, as in an electride, count as an atom's unless the density has a maximum there.", "The values leave out spin–orbit coupling.", "The remaining notes are on the crystal's structure and ground state.", "A non-collinear magnetic order, of which none was calculated, may be lower.", "r²SCAN can give a metal moments that are too large, or that the real one lacks, and can choose the wrong order."], "caution": "The crystal's structure or ground state is in some doubt; see the notes after the results.", "structure": {"cell": {"a": 2.998, "b": 3.229, "c": 9.261}, "sites": [["Ti", "1a", 0, 0, 0], ["Ti", "2q", 0, 0, 0.3337], ["V", "1h", 0.5, 0.5, 0.5], ["Ir", "2t", 0.5, 0.5, 0.1632]], "relaxed_in": "r²SCAN", "starting_structure": "a calculated one from the Alexandria database"}, "values": {"mean_charges_e": {"Ti": 1.27, "V": -0.38, "Ir": -1.72}, "charges_of_unlike_sites_e": {"Ti1": 1.58, "Ti2": 1.12}, "mean_basin_volumes_Å3": {"Ti": 10.0, "V": 16.0, "Ir": 21.8}}, "ground_state": {"method": "r²SCAN", "program": "our DFT code", "energy_above_hull_meV_per_atom": 101, "magnetic_order": "antiferromagnetic"}, "notes_on_the_results": {"notes": ["The remaining notes are on the crystal's structure and ground state.", "The crystal's relaxation began in space group P4/mmm with 6 atoms in the primitive cell, and didn't keep that symmetry.", "The crystal lies 101 meV per atom above another structure of this formula, one built by analogy with a form of Ti₃NbAl₂, in space group P-3m1.", "Against the structure on which the magnetic orders were first compared, the lowest one's relaxation strains the crystal by up to 4.7%."]}, "run_times": {"this_property": ["Our DFT code, r²SCAN single point with Bader charges (12 atoms, 480 k-points, spin-polarised): 71 s on 16 vCPUs (Intel Xeon)."]}}